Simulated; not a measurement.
{"formula": "C8H8Br2CoN4", "space_group": "I4_122", "property": "lattice thermal conductivity", "of": {"temperature_K": 600}, "method": {"name": "the phonons' Boltzmann equation with three-phonon, four-phonon and isotope scattering but none by spins, and wave-like tunnelling between branches, on forces from r²SCAN+rVV10", "program": "The DFT code, phono3py 4.13 and FourPhonon 1.3, with our own scripts for the force constants", "known_error": "In our tests near 300 K, some in PBEsol, crystals that were too anharmonic for this method or had imaginary modes came out at 0.3 to 4 times the measured value."}, "notes": ["The forces are those of the antiferromagnetic state that was calculated, at 0 K. Heat that the spins carry is left out, and so is their scattering of phonons. That scattering would lower the lattice's part, above all where the spins are disordered. In our test at 300 K, MnF₂, MnO and MnTe, and NiO and Fe₂O₃ with a U, came out at 0.7 to 1.4 times their measured conductivities, but Cr₂O₃ at 3.4 times.", "An element's sites are numbered in the order in which the structure lists them.", "Wavevectors q are in the reciprocal axes of the conventional cell.", "The remaining notes are on the crystal's structure and ground state.", "Without a U, the gap in r²SCAN+rVV10 of a compound with moments on an open d shell can be several times too narrow.", "r²SCAN+rVV10 can choose the wrong magnetic order, or give one to a crystal that really has none."], "caution": "Some of these results are doubtful; see the notes after them.", "values": {"conductivity_W_per_m_K": null}, "structure": {"cell": {"a": 7.478, "c": 19.612}, "sites": [["Co", "4a", 0, 0, 0], ["C", "8f", 0.583, 0.25, 0.125], ["C", "8f", 0.9403, 0.25, 0.125], ["C", "16g", 0.1621, 0.679, 0.9249], ["N", "16g", 0.1418, 0.6581, 0.1743], ["H", "8f", 0.0849, 0.25, 0.125], ["H", "8f", 0.4386, 0.25, 0.125], ["H", "16g", 0.0919, 0.6141, 0.9663], ["Br", "8d", 0.2437, 0.2437, 0]], "relaxed_in": "r²SCAN+rVV10", "starting_structure": "a measured one from the Crystallography Open Database"}, "ground_state": {"method": "r²SCAN+rVV10", "program": "dft", "energy_above_hull_meV_per_atom": 223, "magnetic_order": "antiferromagnetic"}, "notes_on_the_results": {"notes": ["The conductivity isn't settled, since the calculation gives its phonons a mean width of 35.0% of their frequencies, counting none as over 100%, which is too wide for the method, whose limit is 8%. That width may be the method's error, since the crystal has stiff bonds, with phonons up to 3221 cm⁻¹, and where such bonds swing, as in a molecular ion, this method can overstate four-phonon scattering. Without four-phonon scattering, whose calculated rates are unsure once they are so high, the mean width would be 4.0%. The fitted force constants give no imaginary phonon.", "The solution itself came to 1.09 W/(m K), as a mean over directions. That and the figures below may be far off, and count as no values. In our tests, crystals that were too anharmonic mostly came out at 0.4 to 0.9 times their measured conductivities, but CuI at 4 times. The force constants were fitted to the forces in 36 randomly displaced supercells, with Born charges found by perturbation theory with PBEsol+U, on the crystal as relaxed in that, with a U of 3.32 eV on Co.", "By direction, the solution came to 1.18 W/(m K) in the plane of a and b, and 0.91 along c.", "The heat capacity is 2.27 MJ/(m³ K). In displacements as large as classical thermal motion's, the cubic forces are 17% of the harmonic ones. The strongest bonds set that figure, which says little of a loosely held atom. Over all the modes, most of which carry little heat, the phonons' widths are on average 35.0% of their frequencies, and would be 4.0% without four-phonon scattering. Four-phonon collisions make 71% of the scattering of those that carry the heat.", "Half of the heat is carried by phonons below 32 cm⁻¹, and nine tenths below 258, in a spectrum that reaches 3221 and whose widest gap runs from 1624 to 3191. Half is carried by free paths of over 0.71 nm, in modes that hold 0.41% of the heat capacity. Half is carried by phonons that are faster than 1.7 km/s, and half by those that live longer than 0.59 ps. These medians follow whichever modes still carry the heat, so more scattering can raise them.", "By frequency, in steps of 100 cm⁻¹ from zero, the shares of the heat are 74, 14, 4, 1, 1, 0 and 3%, with 3% above 700. By branch, counted from the lowest at each wavevector, the first 6 carry 14, 27, 12, 10, 3 and 3%, and the other 132 together 31%.", "These are the 8 modes with the largest shares of the heat on this mesh of 150 wavevectors, each with its number of equivalent wavevectors, its frequency, speed and lifetime, and their joint share: branch 3 at q = (1/5, 0, 0), ×4, 31 cm⁻¹, 3.1 km/s, 0.76 ps, 9.2%; branch 2 at q = (1/5, 0, 1/3), ×8, 22 cm⁻¹, 1.9 km/s, 1.2 ps, 8.5%; branch 1 at q = (1/5, 0, 1/3), ×8, 20 cm⁻¹, 1.7 km/s, 1.4 ps, 8.2%; branch 2 at q = (0, 0, 1/3), ×2, 14 cm⁻¹, 2.4 km/s, 3.1 ps, 5.9%; branch 2 at q = (1/5, 0, 0), ×4, 22 cm⁻¹, 2.3 km/s, 0.78 ps, 5.5%; branch 4 at q = (1/5, 1/5, 0), ×4, 40 cm⁻¹, 2.2 km/s, 0.93 ps, 4.8%; branch 1 at q = (1/5, 0, 0), ×4, 17 cm⁻¹, 1.8 km/s, 0.59 ps, 2.3%; branch 2 at q = (1/5, 0, 2/3), ×8, 30 cm⁻¹, 1.8 km/s, 0.41 ps, 1.9%. The modes nearest Γ also stand for the longer waves that the mesh misses, so their shares, and those of the lowest frequencies, depend on the mesh. The four-phonon rates are sampled at random, so the lifetime and share of a mode that is scattered mostly that way can be far off.", "It would be 17% higher without four-phonon scattering, the same with one isotope of each element, and the same by relaxation times. Tunnelling between modes gives 97% of it, or 1.1 W/(m K), which is left out of the shares of the heat above. In grains of 100 nm, whose walls scatter every phonon, it is 1.09 W/(m K), or 100% as much. That includes 1.1 W/(m K) of tunnelling, which was calculated again with the walls' scattering added to the modes' widths. Of the heat in those grains, tunnelling aside, half is carried below 33 cm⁻¹ and nine tenths below 259, and the lowest three branches carry 52%. With tunnelling, the conductivity within such a grain is 1.18 W/(m K) along a, 1.18 along b and 0.91 along c. Tunnelling isn't calculated again for the mean values without four-phonon scattering and with one isotope of each element, but is held at 1.1 W/(m K).", "By the fitted force constants, the lowest optical mode at Γ is 44 cm⁻¹, moving the atoms mostly perpendicular to c, with 50% of its kinetic energy on Br and 27% on C (12% on C1); and the lowest mode of the waves that double the cell, at the zone-boundary point q = (0, 0, 1), is 24 cm⁻¹, moving the atoms mostly perpendicular to c, with 44% of its kinetic energy on C (22% on C3 and 21% on C1) and 43% on Br. Under 40 cm⁻¹ the fit can be off by tens of cm⁻¹, and can hide a weak instability. A mode can be low because its atoms are heavy, so these shares needn't show which atom is held most loosely.", "At 600 K its phonons are strongly damped. Heat then also shifts their frequencies, which is left out, and can change the value by a third or more. The widths and the four-phonon share may be too high, and the conductivity too low, since the crystal has stiff bonds, with phonons up to 3221 cm⁻¹, and where such bonds swing, as in a molecular ion, this method can overstate four-phonon scattering. Hydrogen's zero-point motion is large, and its effect on the force constants is left out. In our test, r²SCAN gave LiH 1.5 times its measured conductivity, and NaH 3 times a pressed pellet's.", "In its harmonic spectrum, by frozen waves, a mode at Γ or on the zone's boundary is too soft, beside the calculation's noise, to be sure of its frequency or that it's real."]}, "run_times": {"this_property": ["Drawing of randomly displaced supercells: 3 s on 4 vCPUs (AMD EPYC).", "r²SCAN+rVV10 single point, 40 runs (spin-polarised): from 41 s (138 atoms, 4 k-points) to 6.2 min (230 atoms, 2×2×2 k-mesh) on 16 vCPUs (AMD EPYC), summing to 78 min.", "PBEsol+U single point, 3 runs (46 atoms, spin-polarised): from 10 s (3×3×3 k-mesh) to 23 s (75 k-points) on 16 vCPUs (AMD EPYC), summing to 48 s.", "PBEsol+U search for the lowest filling of the orbitals (46 atoms, 9 k-points, spin-polarised, light settings): 75 s on 4 vCPUs (AMD EPYC).", "PBEsol+U relaxation (46 atoms, 3×3×3 k-mesh, spin-polarised, 8 steps): 30 s on 16 vCPUs (AMD EPYC).", "PBEsol+U single point with band energies, 3 runs (46 atoms, 75 k-points, spin-polarised): from 57 s (bands at 48 k-points) to 72 s (bands at 58 k-points) on 16 vCPUs (AMD EPYC), summing to 3.1 min.", "PBEsol+U DFPT permittivity and Born charges with their ground state (46 atoms, 32 k-points, 32-point k-mesh for the field's response in a reduced basis, spin-polarised): 7.6 min on 16 vCPUs (AMD EPYC).", "phono3py and FourPhonon, phonon Boltzmann transport with three-phonon scattering and randomly sampled four-phonon processes, after a fit of force constants to given forces (46 atoms, 150 three-phonon q-points): 14 min on 16 vCPUs (AMD EPYC).", "Together these used 28 vCPU-hours."]}}